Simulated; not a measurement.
{"formula": "Li2VHO2", "space_group": "P-3m1", "property": "refractive index and optical absorption", "method": {"name": "r²SCAN by independent particles, moved to HSE06's gap, without excitons, local fields, phonons or spin–orbit coupling", "program": "dft", "known_error": "We have no test on magnets, and in our tests on 54 other crystals with direct gaps over 1.2 eV, it missed the refractive index measured below the gap by 3% on average."}, "notes": ["HSE06 can hold up moments and open a false gap in a compound that is really a metal, as many with one d electron or a mixed valence are.", "The onsets share the error of HSE06's gap. In our tests on seven magnetic oxides of Ti or V, HSE06's gap was 0.9 to 2.2 eV wider than the measured one.", "The remaining notes are on the crystal's structure and ground state.", "r²SCAN can choose the wrong magnetic order, or give one to a crystal that really has none."], "caution": "Some of these results are doubtful; see the notes after them.", "values": {"refractive_index_at_long_wavelengths": 2.2, "electronic_permittivity": 4.85, "refractive_index_at_589_nm": 2.43, "refractive_index_at_589_nm_by_polarisation": {"across c": 2.67, "along c": 1.88}, "birefringence_at_long_wavelengths": 0.771, "birefringence_at_589_nm": 1.222, "abbe_number": null, "onset_of_direct_absorption_at_1_per_μm_eV": 2.98, "onset_above_band_gap_eV": 0.46, "onset_of_direct_absorption_at_10_per_μm_eV": 2.98, "direct_absorption_at_589_nm_per_μm": 0, "efficiency_of_an_ideal_solar_cell_0.5_μm_thick_by_direct_absorption_percent": 4.0}, "structure": {"cell": {"a": 2.883, "c": 7.195}, "sites": [["Li", "2d", "1/3", "2/3", 0.3377], ["V", "1a", 0, 0, 0], ["O", "2d", "1/3", "2/3", 0.842], ["H", "1b", 0, 0, 0.5]], "relaxed_in": "r²SCAN", "starting_structure": "a calculated one, made by putting other elements into a structure from the Materials Project or the Crystallography Open Database and relaxing it with the learned potential PET-OMat"}, "ground_state": {"method": "r²SCAN", "program": "dft", "energy_above_hull_meV_per_atom": 27, "magnetic_order": "antiferromagnetic"}, "notes_on_the_results": {"notes": ["Every transition is moved up by 2.29 eV, which makes the least direct gap 2.98 eV, as in HSE06. The band gap in HSE06 is 2.52 eV, and without phonons nothing is absorbed between the two.", "The transition across r²SCAN's least direct gap is weak: its Kane energy 2|p|²/m is 0.23 eV, as a mean over polarisations (0.35 across c and 0.00 along c). No transition at that point up to 3.0 eV higher has a mean Kane energy of 1 eV. But absorption is strong just above that gap, so the transition across the least direct gap doesn't describe the edge.", "Some polarisation reaches 1 per μm at 2.98 eV, and at 5.21 eV all of them do, a spread of 2.23 eV. By axis, it is first reached at 2.98 eV across c and 3.34 eV along c.", "Up to 10 eV, the mean ε₂, smoothed by 0.1 eV, has 5 peaks, of which the lowest in energy and the most prominent are 13 at 3.1 eV, 1.9 at 4.5 eV, 2.2 at 5.4 eV and 8.3 at 9.5 eV.", "The mean index rises by 0.3372 from 656 to 486 nm, for an Abbe number of 4.2, which doesn't count, since with phonons the crystal would absorb some of that light across its indirect gap.", "Sunlight (AM1.5G) offers 6.0 mA/cm² above the band gap of 2.52 eV, of which a film 500 nm thick on a mirror, with no reflection at its front, absorbs 2.0 by direct transitions. With only the radiative loss of a perfect absorber with that gap, a film's efficiency would be 4.0%. With so indirect a gap a real film also absorbs with a phonon's help, as silicon does, and could be far more efficient. That is as uncertain as the absorption near the edge.", "The shift exceeds the gap that it corrects, so the strength of the absorption near the edge is uncertain. Where that absorption is strong, the index is uncertain too, even at long wavelengths. In a magnet one shift for all transitions is crude, and those within an ion's own shell, which colour many such crystals, are missing. Its magnetic order, with its orbitals, has less symmetry than the given structure, and so adds to any difference between polarisations. Domains, or warmth, would average that part out.", "The order of its spins splits polarisations that the given structure makes alike, so the spread of the onsets is unsure, and the birefringence may owe something to that order.", "The remaining notes are on the crystal's structure and ground state.", "In its magnetic order, a distortion strains the crystal by up to 0.8% and shifts atoms by up to 0.02 Å, which is averaged out in the structure that is given.", "Without a U, the gap in r²SCAN of a compound with moments on an open d shell can be several times too narrow."]}, "run_times": {"this_property": ["HSE06 single point with band energies (12 atoms, 80 k-points, bands at 7 k-points, spin-polarised): 22 s on 16 vCPUs (Intel Xeon).", "r²SCAN single point with independent-particle optics (12 atoms, 405 k-points, 70 bands, k·p interpolation between the k-points, spin-polarised): 24 s on 16 vCPUs (Intel Xeon).", "r²SCAN single point with independent-particle optics (12 atoms, 405 k-points, 1 k-point for the optics, 25 empty bands, spin-polarised): 14 s on 16 vCPUs (Intel Xeon).", "Together these used 16 vCPU-minutes."]}}